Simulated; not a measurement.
{"formula": "BaGeTeO6", "space_group": "P312", "property": "point defect", "of": {"defect": "La on Ba's site"}, "method": {"name": "HSE06 supercell at one k-point, with the atoms held where r²SCAN left them after a search in PBEsol, and corrected for its size", "program": "VASP 6.6.1, with our DFT code for the band gap and the permittivities, and pydefect 0.10.1 for the correction"}, "notes": ["Charges from +1 to −1 were calculated, in a supercell of 72 atoms whose images lie 10.2 Å apart. There, at one mean-value k-point, away from Γ, VASP relaxed ten defect structures with PBEsol, and then, with r²SCAN, the best at each charge that the defect held. A relaxation stops, often at its first step in the second functional, once it is predicted to gain under 4 meV more in the first or 8 meV in the second, and that gain is counted. One that runs out of steps may have up to 50 meV left. The size correction (after Kumagai and Oba) uses a static permittivity of 7.8 to 10.6 by axis.", "Where La has a partly filled d or f shell, its levels are less sure, since its structures and spins come from semilocal functionals, and a hybrid too can misplace such a shell.", "This La has its usual valence at a charge of +1, so at −1 the last electrons may be trapped on the host's atoms beside it. Only the nearest neighbours are listed, so longer bonds may be left out.", "The remaining notes are on the crystal's structure and ground state.", "The gap in r²SCAN is typically 20 to 30% too narrow, by our tests."], "caution": "Some of these results are doubtful; see the notes after them.", "values": {"host_band_gap_eV": 5.03, "stable_charges": null, "transition_levels": [{"charges": "+1/-1", "above_valence_band_eV": null, "below_conduction_band_eV": null}]}, "structure": {"cell": {"a": 5.11, "c": 5.848}, "sites": [["Ba", "1a", 0, 0, 0], ["Ge", "1d", "1/3", "2/3", 0.5], ["Te", "1f", "2/3", "1/3", 0.5], ["O", "6l", 0.0039, 0.3885, 0.6856]], "relaxed_in": "r²SCAN", "starting_structure": "a calculated one, made by putting other elements into a structure from the Materials Project or the Crystallography Open Database and relaxing it with the learned potential PET-OMat"}, "ground_state": {"method": "r²SCAN", "program": "our DFT code", "energy_above_hull_meV_per_atom": 0, "magnetic_order": "none"}, "notes_on_the_results": {"notes": ["VASP then ran HSE06 on three of the defect's structures and on the perfect cell, with the atoms held. Those are the states that were stable in r²SCAN or might become so, with any other spin that lay lowest in PBEsol but that neither of the two could hold, and the hybrid hasn't tested any other charge. The valence-band top is the perfect cell's highest level, moved by r²SCAN's step from its k-point to the true top, and the gap of 5.0 eV is HSE06's by our DFT code. These values leave out spin–orbit coupling, which hardly changes the ground state's gap.", "As the Fermi level rises through the gap, the defect's charge seems to go from +1 to −1. (+1/−1) isn't settled: at a charge of 0, the study in r²SCAN, with self-interaction taken out, traps its electron, and the hybrid binds it less than that study does, and by under 0.6 eV if at all, on a structure from that study. Whatever that state's energy, the charges +1 and −1 cross 4.42 eV above the valence-band top and 0.61 eV below the conduction-band bottom, so the donor level is at least that deep. The charge of −1 may not be stable at all, since the state at a charge of 0 may lie lower.", "Counting from the valence-band top, the study from r²SCAN's energies, in the same gap, has (+1/0) at 4.09 eV; (0/−1) unsettled at 4.81 eV. That study's energy at a charge of 0 isn't plain r²SCAN's, whose self-interaction tends to spread a carrier. The trapped electron's energy is taken from its orbital, as calculated in the same structure without that carrier. Not all of that study's levels are settled.", "At a charge of +1, it has 6 O at 2.57 Å, where Ba had 6 O at 2.70 Å. At a charge of −1, it has 6 O at 2.13 to 2.74 Å, where Ba had 6 O at 2.70 Å, and one O atom has moved 0.8 Å towards the defect's site.", "With self-interaction taken out, the study in r²SCAN traps an electron 0.94 eV from the conduction-band bottom, at a charge of 0. Methods can differ by half an eV or more on such a carrier, even on one structure.", "These further numbers aren't settled. A state at a charge of 0 isn't counted, since a carrier is bound less than in r²SCAN with its self-interaction taken out. If it is counted, then by HSE06's own states, at +1, 0 and −1, the metastable (+1/0) lies 0.30 eV below the conduction-band bottom.", "HSE06 often makes so wide a gap too narrow, by a few tenths of an eV or, in the widest, by over 2 eV, so levels may lie further from one edge or both than is given, and one just inside the true gap may be missed.", "Another form of this crystal is 3 meV per atom lower, so this one may be unstable to a distortion that this supercell can't hold."], "on_the_method": {"known_error": "Twenty donors' levels were 0.13 eV from measured ones on average, but the eight deeper than 0.1 eV were 0.3 off and the worst 1.2."}}, "run_times": {"this_property": ["Our DFT code, r²SCAN single point (9 atoms, 81 k-points): 8 s on 4 vCPUs (Intel Xeon).", "Our DFT code, HSE06 single point with band energies (9 atoms, 4×4×4 k-mesh, bands at 1 k-point): 23 s on 16 vCPUs (AMD EPYC).", "Our DFT code, r²SCAN single point with band energies (9 atoms, 180 k-points, bands at 4 k-points): 15 s on 4 vCPUs (AMD EPYC).", "Our DFT code, r²SCAN DFPT Γ-point phonons, permittivity and Born charges with their ground state (9 atoms, 81 k-points, further k-points of its own for the field's response): 20 s on 16 vCPUs (AMD EPYC).", "pydefect, finite-size charge corrections, 15 runs: 2 to 4 s each on 4 vCPUs, summing to 38 s.", "Its runs, timed or not, include those on the perfect crystal, and the semilocal search for the defect's structures."]}}